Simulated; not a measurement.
{"material": "amorphous SiO₂/largely crystalline HfO₂ with an oxide layer of 75% Lu and 25% Sn", "family": "dipole layers between amorphous silica and largely crystalline hafnia", "design": {"dopant": "Sn", "codopant": "Lu", "share": 75}, "added_cations_1e14_per_cm2": {"Lu": 5.44, "Sn": 1.81}, "method": "Learned potentials made this structure. NEP89 quenched the two films, and PET-MAD relaxed them, and then, with every mass set to 25 u, melted the middle of the stack at 5000 K, held it at 3200 K for 4.5 ps, cooled it to 1400 K in 9 ps and then to 100 K, and relaxed it. r²SCAN at 500 eV (PAW, Γ point, dipole correction) then relaxed it for up to 12 steps, towards 0.12 eV/Å. Atoms tagged 0 stayed where the potentials put them, and those tagged 2 moved as one body. The undoped stacks' and crystalline oxides' values were calculated beforehand in the DFT code, with the same PAW files. A threshold shift is the vacuum step of a blank, which is the same stack with a layer of HfO₂, less this stack's.", "check_against_measurements": "This method missed its check: for six elements, differences between mean shifts were 0.32 V off, where 0.25 was allowed and predicting no change gives 0.44. That supports a large change's direction, and not its size. The other quantities are unchecked. No measured shift was compared for Lu. No measured shift was compared for Sn.", "limits": "There is no silicon channel, gate metal or fixed charge, and the layer was put at the interface by hand. The potentials have no explicit long-range electrostatics. PET-MAD's energies favour large dipoles more than r²SCAN's do, so it probably exaggerates differences between layers. The slab's free faces can set its gap. The melt's height is fixed by an assumed volume for each oxide, which the added thickness mostly repeats.", "note": "This is one small glass. Its step scatters from glass to glass by 0.6 to 1.2 V, depending on the layer, so only the mean of many is a prediction. A state's shares are as the DFT code divides it among the atoms, and another division would give other shares.", "zero_of_the_shifts": "The blank only adds HfO₂ to HfO₂, which should shift nothing, yet its vacuum step lies 0.26 ± 0.05 V from that of the stack with no layer, for an unknown cause. So the zero of these shifts is unsure by about that much, and those from the blank were mostly more negative than the measured ones.", "threshold_shift_of_all_cells_V": {"mean": -0.332, "standard_error": 0.072, "cells": 120, "mean_from_the_stack_with_no_layer": -0.061}, "r2SCAN": {"vacuum_step_hafnia_less_silica_eV": -0.959, "slab_gap_eV": 3.302, "highest_filled_state_shares": {"O": 0.93, "Si": 0.0, "Hf": 0.04, "Lu": 0.03, "Sn": 0.0}, "lowest_empty_state_shares": {"O": 0.58, "Si": 0.04, "Hf": 0.04, "Lu": 0.04, "Sn": 0.3}, "threshold_shift_V": -0.882, "largest_force_left_eV_per_angstrom": 0.734, "dopants": {"Lu": {"effective_coordination_number": 4.99, "oxygen_bond_angstrom": 2.198, "share_of_its_oxygens_on_Si": 0.46, "share_of_its_oxygens_on_Hf": 0.54}, "Sn": {"effective_coordination_number": 4.99, "oxygen_bond_angstrom": 2.025, "share_of_its_oxygens_on_Si": 0.56, "share_of_its_oxygens_on_Hf": 0.22}}, "Si_O_Si_bridges": 40, "oxygens_on_one_Si": 16, "O_O_bonds": 0}, "structure_from_the_learned_potentials": {"cell_angstrom": [10.5, 10.5, 29.0], "elements": "O Si O Si O O Si Si O Si O Si O O O O Si O O O O Si Si O O O Si O O O O O Si O O O O Si O O O O Si O O Si Si Si O O O Si O O Si O O O O O O Si Si O O O O O Si Si Si Si O Hf O O Hf O O O Hf Hf O O O Hf O Hf O Hf O O Hf O O O O Hf O O O O O Hf Hf O O Hf Hf O O Hf Hf O Hf O O Hf O O O O O O O O Hf O Hf O Hf O O O O O O Hf O O O Hf Hf Hf O O Lu Lu Lu O Lu Sn O O Sn O O O O O Lu O Lu O O", "tags": "001110000111110001010111100110010101011101101011111100110110000000000011112222222112121111212222121111112121222222222121111222211122121211112111111111111111111111111", "positions_angstrom": [[10.264, 2.8, 5.48], [2.263, 7.018, 7.024], [3.012, 9.41, 12.564], [4.356, 3.988, 15.1], [3.717, 7.287, 11.045], [3.798, 2.827, 8.269], [10.419, 5.594, 7.519], [8.931, 3.667, 5.988], [3.517, 6.931, 6.021], [4.237, 8.684, 11.9], [5.156, 1.567, 10.064], [3.963, 2.613, 9.859], [7.098, 2.915, 11.636], [5.14, 9.517, 10.829], [2.628, 7.058, 8.604], [5.298, 7.05, 7.845], [6.586, 6.3, 8.437], [1.059, 5.649, 16.434], [7.691, 7.498, 8.502], [8.97, 6.276, 10.429], [1.378, 5.684, 6.841], [1.444, 1.783, 11.5], [2.087, 1.847, 14.639], [9.083, 2.41, 9.928], [0.582, 0.49, 10.932], [4.754, 1.205, 6.328], [3.985, 2.627, 6.664], [4.211, 4.013, 10.564], [8.981, 1.403, 12.428], [5.816, 10.239, 8.298], [1.142, 0.468, 6.11], [1.746, 1.396, 13.073], [9.658, 3.0, 8.55], [0.409, 5.466, 13.198], [2.437, 2.69, 6.116], [7.127, 9.415, 14.161], [10.167, 6.987, 8.296], [7.563, 6.364, 11.243], [7.128, 5.392, 12.475], [5.585, 0.613, 17.634], [7.506, 3.908, 5.202], [1.446, 8.456, 10.583], [5.87, 0.147, 9.895], [3.308, 9.922, 7.42], [6.972, 1.827, 14.427], [5.055, 7.336, 6.258], [0.518, 9.656, 9.996], [9.087, 7.513, 9.345], [6.385, 5.981, 10.08], [7.372, 0.464, 10.448], [9.531, 8.968, 9.903], [1.34, 4.888, 11.99], [1.452, 8.335, 6.516], [1.031, 9.946, 8.516], [2.296, 7.148, 10.177], [2.692, 1.829, 10.501], [5.306, 8.948, 6.034], [1.507, 5.82, 10.662], [5.114, 7.924, 13.078], [5.923, 6.235, 5.392], [10.247, 4.506, 8.702], [1.723, 9.815, 7.095], [6.281, 4.722, 5.963], [6.855, 5.044, 7.453], [4.933, 3.802, 6.035], [8.547, 2.899, 7.371], [9.44, 5.187, 6.298], [0.447, 2.175, 7.965], [0.943, 2.064, 6.395], [4.836, 10.209, 6.992], [5.834, 8.41, 14.521], [8.122, 1.773, 11.095], [0.492, 9.666, 16.203], [7.714, 5.968, 16.4], [0.578, 6.376, 23.734], [0.573, 8.818, 23.796], [9.327, 2.43, 23.373], [2.323, 6.425, 21.776], [4.073, 6.375, 23.733], [2.324, 1.178, 21.792], [2.324, 7.671, 23.365], [0.746, 4.605, 18.134], [7.735, 4.32, 15.305], [9.324, 9.15, 21.983], [8.751, 0.877, 16.068], [5.826, 2.43, 23.374], [3.958, 0.168, 20.088], [2.245, 8.063, 19.716], [0.684, 2.07, 15.369], [9.418, 2.559, 19.724], [5.821, 6.429, 21.775], [5.192, 4.076, 13.695], [0.577, 5.013, 22.258], [2.324, 3.896, 21.976], [7.575, 8.818, 23.798], [0.575, 3.575, 23.792], [2.082, 0.928, 17.94], [9.324, 7.674, 23.366], [2.449, 3.704, 18.452], [10.369, 4.616, 19.992], [4.42, 5.314, 20.094], [0.643, 9.377, 20.229], [6.176, 5.964, 17.84], [9.089, 6.309, 19.585], [4.075, 10.264, 22.274], [5.169, 3.336, 16.335], [9.327, 6.426, 21.779], [5.86, 1.084, 19.588], [7.576, 10.266, 22.276], [5.826, 3.9, 21.979], [7.576, 1.133, 23.751], [2.325, 2.428, 23.374], [0.575, 10.265, 22.275], [9.328, 3.896, 21.974], [7.578, 5.012, 22.255], [0.578, 1.131, 23.75], [4.073, 8.816, 23.794], [9.168, 9.44, 19.648], [4.076, 1.13, 23.749], [2.962, 3.183, 14.752], [4.531, 2.609, 19.512], [9.302, 7.124, 15.701], [9.541, 0.643, 18.717], [5.826, 9.154, 21.986], [7.578, 3.575, 23.789], [5.825, 1.182, 21.792], [5.824, 7.672, 23.365], [4.808, 8.963, 15.579], [1.919, 5.782, 14.644], [3.768, 5.444, 15.467], [4.074, 5.012, 22.257], [2.324, 9.151, 21.983], [7.549, 5.206, 20.189], [9.326, 1.177, 21.793], [2.788, 5.116, 12.782], [7.573, 6.378, 23.729], [10.124, 2.945, 17.848], [0.156, 0.976, 17.006], [4.237, 7.95, 19.656], [7.702, 7.807, 19.878], [4.074, 3.573, 23.79], [2.615, 1.785, 19.651], [0.515, 7.746, 16.859], [5.835, 6.775, 19.732], [6.738, 7.107, 14.958], [0.935, 3.35, 11.585], [1.504, 9.598, 14.018], [6.989, 2.018, 16.714], [4.764, 5.38, 11.913], [1.014, 6.627, 18.949], [4.49, 4.296, 18.292], [7.141, 3.591, 13.509], [0.73, 2.13, 20.188], [9.841, 9.543, 13.668], [8.463, 0.468, 14.122], [7.369, 2.37, 18.881], [9.561, 8.135, 18.239], [2.796, 0.502, 15.199], [7.63, 7.801, 11.892], [9.097, 5.457, 17.795], [8.622, 7.818, 13.772], [7.462, 10.413, 20.223], [3.707, 10.085, 16.983], [1.657, 7.674, 14.884], [2.303, 8.56, 17.8]]}, "structure_after_r2SCAN": {"cell_angstrom": [10.5, 10.5, 29.0], "elements": "O Si O Si O O Si Si O Si O Si O O O O Si O O O O Si Si O O O Si O O O O O Si O O O O Si O O O O Si O O Si Si Si O O O Si O O Si O O O O O O Si Si O O O O O Si Si Si Si O Hf O O Hf O O O Hf Hf O O O Hf O Hf O Hf O O Hf O O O O Hf O O O O O Hf Hf O O Hf Hf O O Hf Hf O Hf O O Hf O O O O O O O O Hf O Hf O Hf O O O O O O Hf O O O Hf Hf Hf O O Lu Lu Lu O Lu Sn O O Sn O O O O O Lu O Lu O O", "tags": "001110000111110001010111100110010101011101101011111100110110000000000011112222222112121111212222121111112121222222222121111222211122121211112111111111111111111111111", "positions_angstrom": [[10.264, 2.8, 5.48], [2.263, 7.018, 7.024], [2.912, 9.444, 12.392], [4.404, 3.841, 14.88], [3.643, 7.287, 10.974], [3.798, 2.827, 8.269], [10.419, 5.594, 7.519], [8.931, 3.667, 5.988], [3.517, 6.931, 6.021], [4.153, 8.683, 11.821], [5.133, 1.544, 10.052], [3.928, 2.571, 9.853], [6.958, 2.988, 11.444], [5.11, 9.492, 10.79], [2.628, 7.058, 8.604], [5.298, 7.05, 7.845], [6.586, 6.3, 8.437], [0.889, 5.698, 16.231], [7.691, 7.498, 8.502], [9.052, 6.36, 10.44], [1.378, 5.684, 6.841], [1.411, 1.726, 11.429], [2.248, 1.708, 14.489], [9.06, 2.408, 9.895], [0.49, 0.472, 10.891], [4.754, 1.205, 6.328], [3.985, 2.627, 6.664], [4.12, 3.976, 10.559], [8.859, 1.612, 12.4], [5.816, 10.239, 8.298], [1.142, 0.468, 6.11], [1.637, 1.314, 12.991], [9.658, 3.0, 8.55], [0.365, 5.344, 13.087], [2.437, 2.69, 6.116], [6.981, 9.307, 14.064], [10.167, 6.987, 8.296], [7.61, 6.275, 11.17], [7.642, 5.345, 12.495], [5.567, 0.591, 17.336], [7.506, 3.908, 5.202], [1.296, 8.383, 10.559], [5.846, 0.13, 9.892], [3.308, 9.922, 7.42], [6.77, 1.728, 14.167], [5.055, 7.336, 6.258], [0.454, 9.647, 9.964], [9.084, 7.549, 9.32], [6.446, 5.811, 10.036], [7.344, 0.461, 10.456], [9.454, 9.033, 9.82], [1.334, 4.808, 11.899], [1.452, 8.335, 6.516], [1.031, 9.946, 8.516], [2.216, 7.123, 10.149], [2.668, 1.729, 10.445], [5.306, 8.948, 6.034], [1.48, 5.764, 10.59], [4.937, 7.871, 13.015], [5.923, 6.235, 5.392], [10.247, 4.506, 8.702], [1.723, 9.815, 7.095], [6.281, 4.722, 5.963], [6.855, 5.044, 7.453], [4.933, 3.802, 6.035], [8.547, 2.899, 7.371], [9.44, 5.187, 6.298], [0.447, 2.175, 7.965], [0.943, 2.064, 6.395], [4.836, 10.209, 6.992], [5.714, 8.286, 14.434], [8.021, 1.845, 11.009], [0.314, 9.67, 15.896], [7.618, 5.841, 16.153], [0.432, 6.354, 23.381], [0.427, 8.796, 23.443], [9.182, 2.408, 23.02], [2.178, 6.404, 21.422], [3.928, 6.353, 23.38], [2.179, 1.156, 21.438], [2.178, 7.65, 23.012], [0.58, 4.56, 17.853], [7.777, 4.102, 15.202], [9.178, 9.128, 21.63], [8.806, 1.005, 15.675], [5.681, 2.408, 23.02], [3.847, 0.166, 19.722], [2.078, 8.002, 19.442], [1.013, 2.247, 15.331], [9.269, 2.559, 19.463], [5.676, 6.408, 21.422], [5.354, 4.365, 13.624], [0.431, 4.991, 21.904], [2.179, 3.874, 21.623], [7.43, 8.796, 23.445], [0.43, 3.553, 23.439], [1.999, 0.849, 17.687], [9.179, 7.652, 23.013], [2.292, 3.664, 18.152], [10.248, 4.586, 19.699], [4.249, 5.338, 19.731], [0.482, 9.325, 19.886], [6.048, 5.95, 17.52], [8.952, 6.321, 19.284], [3.929, 10.243, 21.921], [5.255, 3.292, 16.133], [9.182, 6.404, 21.426], [5.742, 1.115, 19.254], [7.43, 10.244, 21.923], [5.681, 3.879, 21.625], [7.431, 1.111, 23.398], [2.18, 2.406, 23.021], [0.429, 10.243, 21.921], [9.183, 3.874, 21.621], [7.433, 4.99, 21.902], [0.433, 1.109, 23.397], [3.927, 8.794, 23.441], [9.01, 9.444, 19.294], [3.931, 1.108, 23.396], [3.434, 2.722, 14.247], [4.415, 2.629, 19.165], [9.154, 7.049, 15.433], [9.414, 0.619, 18.36], [5.68, 9.132, 21.633], [7.433, 3.553, 23.435], [5.68, 1.16, 21.438], [5.679, 7.65, 23.012], [4.739, 8.739, 15.574], [1.802, 5.752, 14.508], [3.485, 5.047, 15.511], [3.929, 4.99, 21.904], [2.178, 9.129, 21.63], [7.424, 5.184, 19.856], [9.18, 1.155, 21.44], [2.772, 5.059, 12.707], [7.428, 6.356, 23.376], [9.942, 2.928, 17.539], [0.134, 1.026, 16.735], [4.094, 7.982, 19.256], [7.533, 7.797, 19.553], [3.929, 3.551, 23.437], [2.5, 1.799, 19.338], [0.353, 7.767, 16.596], [5.684, 6.787, 19.382], [6.602, 6.944, 14.725], [0.928, 3.292, 11.464], [1.312, 9.561, 13.798], [7.033, 2.043, 16.468], [4.714, 5.411, 11.814], [0.787, 6.621, 18.706], [4.324, 4.304, 17.918], [7.216, 3.514, 13.352], [0.594, 2.089, 19.83], [9.631, 9.471, 13.344], [8.281, 0.376, 13.882], [7.287, 2.377, 18.634], [9.36, 8.111, 17.906], [2.731, 0.269, 15.039], [7.325, 7.734, 11.697], [8.983, 5.406, 17.534], [8.454, 7.687, 13.54], [7.322, 10.408, 19.883], [3.664, 9.971, 16.9], [1.568, 7.646, 14.624], [2.111, 8.491, 17.522]]}, "run_times": ["melt and quench of 2 cells with the learned potential PET-MAD, 64 runs (165 atoms): 3,863 to 7,156 s each on 4 vCPUs (AMD EPYC).", "r²SCAN relaxation, 128 runs (165 atoms): 141 to 1,082 s each on 16 vCPUs (AMD EPYC, Intel Xeon).", "HSE06 single point, 4 runs (165 atoms): 471 to 678 s each on 16 vCPUs (AMD EPYC)."]}